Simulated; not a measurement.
{"formula": "CaNi3Sn2", "space_group": "P6_3/mmc", "property": "relaxed structure and formation energy", "method": {"name": "r²SCAN", "program": "dft", "known_error": "On alloys and other crystals with few anions or none in our tests, it missed measured formation enthalpies by 0.05 eV per atom and volumes by 1.5% on average. Its competing phases and elements may have used any of our builds. Put on one zero, their energies agreed within 0.13 meV per atom in nine of ten, but about one magnetic run in fifty ended in another state."}, "notes": ["The values with spin–orbit coupling rest on a further run, with no atom moved. All the others leave it out.", "The hull is built from a list of measured and predicted phases of these elements, in the same method. Most of those were relaxed by a learned potential and then loosely by DFT, which in a few left the potential's cell as it was.", "In our tests the cohesive energies of 22 transition metals missed by 0.4 eV per atom on average, and a compound carries its elements' errors in proportion.", "The states at the Fermi level are averaged over about 0.1 eV.", "A label such as Ni1 counts that element's sites, in the structure's order.", "The formation energy is relative to fcc Ca, ferromagnetic fcc Ni and grey Sn.", "Our list of phases has no other structure of this formula, so none was compared.", "r²SCAN puts grey tin, the reference for Sn, about 0.1 eV per atom too far below white tin, the metal (against the real difference in Mehl et al., arXiv:2010.07168). So a metal's formation energy can be about 0.1 eV too high for each Sn atom, as our fit to measured intermetallics also finds, with a wide scatter. That changes its energy above the hull only where elemental Sn is a competing phase."], "values": {"formation_energy_eV_per_atom": -0.307, "energy_above_hull_meV_per_atom": 50, "cohesive_energy_eV_per_atom": 4.07, "band_gap_eV": 0.0, "states_at_fermi_level_per_eV_per_atom": 0.49, "unenhanced_sommerfeld_coefficient_mJ_per_K2_per_mol_of_atoms": 1.14, "density_g_per_cm3": 6.86, "volume_Å3_per_atom": 18.29, "magnetic_order": "none", "formation_energy_with_spin_orbit_eV_per_atom": -0.307, "band_gap_with_spin_orbit_eV": 0.0, "states_at_fermi_level_with_spin_orbit_per_eV_per_atom": 0.49, "dimensions_of_bonding": 3, "is_polar": false, "nearest_neighbours_Å": {"Ni–Sn": 2.48, "Ni–Ni": 2.64, "Ca–Sn": 3.2}, "neighbours": {"Ca": "6 Sn at 3.20 Å and 8 Ni (6 at 3.52 and 2 at 3.57 Å)", "Ni1": "6 Ni at 2.64 Å, 6 Sn at 2.85 Å and 2 Ca at 3.57 Å", "Ni2": "4 Sn (3 at 2.48 and 1 at 2.52 Å), 3 Ni at 2.64 Å and 3 Ca at 3.52 Å [3 more Ni at 3.19 Å]", "Sn": "7 Ni (3 at 2.48, 1 at 2.52 and 3 at 2.85 Å) and 3 Ca at 3.20 Å"}, "shortest_distances_of_other_pairs_Å": {"Sn–Sn": 3.84}, "lowest_mixture_of_other_formulas": [{"formula": "CaNi4Sn2", "space_group": "I4/mcm", "share_of_atoms": 0.7, "formation_energy_eV_per_atom": -0.316, "structure_is_from": "the Materials Project"}, {"formula": "Ni3Sn2", "space_group": "Pnma", "share_of_atoms": 0.167, "formation_energy_eV_per_atom": -0.215, "structure_is_from": "the Materials Project"}, {"formula": "CaSn", "space_group": "Cmcm", "share_of_atoms": 0.133, "formation_energy_eV_per_atom": -0.75, "structure_is_from": "the Materials Project"}], "energy_above_that_mixture_meV_per_atom": 50}, "structure": {"cell": {"a": 4.214, "c": 14.27}, "sites": [["Ca", "2b", 0, 0, 0.25], ["Ni", "2a", 0, 0, 0], ["Ni", "4f", "1/3", "2/3", 0.0721], ["Sn", "4f", "1/3", "2/3", 0.6042]], "relaxed_in": "r²SCAN", "before_relaxation": {"source": "a calculated one from the Alexandria database", "space_group": "P6_3/mmc", "cell": {"a": 4.252, "c": 14.35}, "sites": [["Ca", "2b", 0, 0, 0.25], ["Ni", "2a", 0, 0, 0], ["Ni", "4f", "1/3", "2/3", 0.0711], ["Sn", "4f", "1/3", "2/3", 0.6068]]}}, "notes_on_the_results": {"notes": ["DFT reaches this structure both by itself and after a learned potential has taken the relaxation's first steps. No distortion of lower symmetry was looked for, except any that an order of spins or orbitals brings, so the crystal may be unstable against one.", "No lower state came from starting with parallel or opposed spins."]}, "run_times": {"relaxation_and_ground_state": ["The learned potential PET-OMat, first guess at the structure, which DFT may not use (12 atoms): 10 s on 4 vCPUs (Intel Xeon).", "r²SCAN single point, 10 runs (12 atoms): from 11 s (243 k-points, light settings) to 34 s (243 k-points, spin-polarised, light settings) on 4 vCPUs (AMD EPYC), summing to 3.4 min.", "r²SCAN single point, 3 runs (24 atoms, spin-polarised, light settings): from 26 s (150 k-points) to 33 s (162 k-points) on 16 vCPUs (AMD EPYC), summing to 87 s.", "r²SCAN relaxation, 3 runs (12 atoms): from 9 s (243 k-points, 6 steps) to 11 s (98 k-points, spin-polarised, 4 steps) on 16 vCPUs (AMD EPYC), summing to 30 s.", "r²SCAN single point with band energies (12 atoms, 300 k-points, bands at 108 k-points): 11 s on 16 vCPUs (AMD EPYC).", "r²SCAN single point with density of states (12 atoms, 98 k-points, 784-point k-mesh for the density of states): 23 s on 4 vCPUs (AMD EPYC).", "r²SCAN+SOC single point with density of states (12 atoms, 98 k-points, 784-point k-mesh for the density of states): 29 s on 16 vCPUs (AMD EPYC).", "Together these used 58 vCPU-minutes."]}}